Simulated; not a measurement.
{"formula": "Ca5MnP4", "space_group": "Cm", "property": "effective masses", "method": {"name": "r²SCAN without spin–orbit coupling or phonons, as the bare bands' conductivity masses, averaged over each edge's carriers at 300 K", "program": "The DFT code and BoltzTraP2 26.3.1", "known_error": "We have no test on magnets, whose masses depend strongly on the functional."}, "notes": ["A carrier's mass is the harmonic mean over directions.", "The distance to the next band is the least at one k-point, among the states within 0.1 eV of the edge.", "The masses are averaged over magnetic domains.", "The moments are held in their order, which a real crystal may have lost at 300 K. Another order, even of nearly the same energy, can halve or double a heavy mass.", "The remaining notes are on the crystal's structure and ground state.", "r²SCAN can choose the wrong magnetic order, or give one to a crystal that really has none."], "caution": "The crystal's structure or ground state is in some doubt; see the notes after the results.", "structure": {"cell": {"a": 16.118, "b": 4.218, "c": 7.251, "beta": 92.06}, "sites": [["Ca", "2a", 0, 0, 0], ["Ca", "2a", 0.0786, 0, 0.4904], ["Ca", "2a", 0.2328, 0, 0.8477], ["Ca", "2a", 0.4344, 0, 0.6475], ["Ca", "2a", 0.8263, 0, 0.3218], ["Mn", "2a", 0.6303, 0, 0.1444], ["P", "2a", 0.2041, 0, 0.2357], ["P", "2a", 0.4816, 0, 0.2786], ["P", "2a", 0.5981, 0, 0.8017], ["P", "2a", 0.8468, 0, 0.7522]], "relaxed_in": "r²SCAN", "starting_structure": "a calculated one from the Open Quantum Materials Database"}, "values": {"electron_mass_mₑ": 0.61, "electron_masses_by_direction_mₑ": {"along b": 0.32, "at 29° from the normal to the ab plane": 1.1, "at 5° from [10−1]": 1.1}, "electron_density_of_states_mass_mₑ": 0.69, "effective_density_of_conduction_states_at_300_K_per_cm3": 1.4e+19, "distance_to_the_next_conduction_band_of_its_spin_eV": 0.26, "hole_mass_mₑ": 2.9, "hole_masses_by_direction_mₑ": {"at 8° from the normal to the ab plane": 1.7, "along b": 3.2, "at 8° from a": 8.5}, "hole_density_of_states_mass_mₑ": 4.4, "effective_density_of_valence_states_at_300_K_per_cm3": 2.3e+20, "distance_to_the_next_valence_band_of_its_spin_eV": 0.04}, "ground_state": {"method": "r²SCAN", "program": "dft", "energy_above_hull_meV_per_atom": 52, "magnetic_order": "antiferromagnetic"}, "notes_on_the_results": {"notes": ["The magnetic cell is twice as large as the crystal's primitive cell. That folds the bands, so the next band can be the same one, brought from another wavevector.", "The remaining notes are on the crystal's structure and ground state.", "Without a U, the gap in r²SCAN of a compound with moments on an open d shell can be several times too narrow."]}, "run_times": {"this_property": ["r²SCAN single point with band energies, 6 runs (20 atoms, 90 k-points, spin-polarised): from 30 s (bands at 1 k-point) to 2.5 min (bands at 288 k-points) on 16 vCPUs (AMD EPYC), summing to 9.5 min.", "BoltzTraP2, band interpolation and Boltzmann transport (20 atoms, 16 bands, 573 irreducible k-points): 10 s on 4 vCPUs (Intel Xeon).", "Together these used 2.5 vCPU-hours."]}}